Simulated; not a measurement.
{"material": "amorphous SiO₂/largely crystalline HfO₂ with an oxide layer of 50% W and 50% Zr", "family": "dipole layers between amorphous silica and largely crystalline hafnia", "design": {"dopant": "W", "codopant": "Zr", "share": 50}, "added_cations_1e14_per_cm2": {"W": 3.63, "Zr": 3.63}, "method": "Learned potentials made this structure. NEP89 quenched the two films, and PET-MAD relaxed them, and then, with every mass set to 25 u, melted the middle of the stack at 5000 K, held it at 3200 K for 4.5 ps, cooled it to 1400 K in 9 ps and then to 100 K, and relaxed it. r²SCAN at 500 eV (PAW, Γ point, dipole correction) then relaxed it for up to 12 steps, towards 0.12 eV/Å. Atoms tagged 0 stayed where the potentials put them, and those tagged 2 moved as one body. The undoped stacks' and crystalline oxides' values were calculated beforehand in the DFT code, with the same PAW files. A threshold shift is the vacuum step of a blank, which is the same stack with a layer of HfO₂, less this stack's.", "check_against_measurements": "This method missed its check: for six elements, differences between mean shifts were 0.32 V off, where 0.25 was allowed and predicting no change gives 0.44. That supports a large change's direction, and not its size. The other quantities are unchecked. No measured shift was compared for W. No measured shift was compared for Zr.", "limits": "There is no silicon channel, gate metal or fixed charge, and the layer was put at the interface by hand. The potentials have no explicit long-range electrostatics. PET-MAD's energies favour large dipoles more than r²SCAN's do, so it probably exaggerates differences between layers. The slab's free faces can set its gap. The melt's height is fixed by an assumed volume for each oxide, which the added thickness mostly repeats.", "note": "This is one small glass. Its step scatters from glass to glass by 0.6 to 1.2 V, depending on the layer, so only the mean of many is a prediction. A state's shares are as the DFT code divides it among the atoms, and another division would give other shares.", "zero_of_the_shifts": "The blank only adds HfO₂ to HfO₂, which should shift nothing, yet its vacuum step lies 0.26 ± 0.05 V from that of the stack with no layer, for an unknown cause. So the zero of these shifts is unsure by about that much, and those from the blank were mostly more negative than the measured ones. This layer's mean shift is negative from the blank and positive from the stack with no layer, so the calculation doesn't show which way it moves a threshold.", "threshold_shift_of_all_cells_V": {"mean": -0.053, "standard_error": 0.065, "cells": 128, "mean_from_the_stack_with_no_layer": 0.211}, "r2SCAN": {"vacuum_step_hafnia_less_silica_eV": -1.662, "slab_gap_eV": 3.346, "highest_filled_state_shares": {"O": 0.94, "Si": 0.0, "Hf": 0.03, "Zr": 0.02, "W": 0.01}, "lowest_empty_state_shares": {"O": 0.38, "Si": 0.0, "Hf": 0.08, "Zr": 0.02, "W": 0.52}, "threshold_shift_V": -0.244, "largest_force_left_eV_per_angstrom": 0.085, "dopants": {"W": {"effective_coordination_number": 4.27, "oxygen_bond_angstrom": 1.823, "share_of_its_oxygens_on_Si": 0.12, "share_of_its_oxygens_on_Hf": 0.47}, "Zr": {"effective_coordination_number": 5.48, "oxygen_bond_angstrom": 2.099, "share_of_its_oxygens_on_Si": 0.19, "share_of_its_oxygens_on_Hf": 0.57}}, "Si_O_Si_bridges": 45, "oxygens_on_one_Si": 6, "O_O_bonds": 0}, "structure_from_the_learned_potentials": {"cell_angstrom": [10.5, 10.5, 30.0], "elements": "O O O O O Si O Si O O O O Si O Si O Si O Si O O O O Si O Si Si Si O Si O O O Si O Si Si O Si Si O O Si O O Si O Si O O O O O O O Si Si O O O O Si O O O O O O Si O O Si O Hf O O O O Hf Hf O O Hf O O Hf O O Hf O Hf O O O O O Hf O Hf O O O O O O O Hf O O O Hf Hf Hf O O Hf O Hf Hf O O O Hf Hf Hf O O O O O O Hf Hf Hf O O Hf O O O O O O Hf O O O O O Zr W O O O O O O O O W O W O Zr Zr O W O Zr O O O", "tags": "0001011101010110011000000001011011100000001011011100110001011111101111011222212112112211212122221211222212212112211212122211112221121112111112121111111111111111111111111111", "positions_angstrom": [[1.98, 3.914, 7.917], [7.871, 2.614, 8.035], [5.545, 5.747, 6.539], [5.362, 8.214, 10.449], [4.013, 0.08, 5.959], [0.43, 0.797, 11.76], [1.617, 4.627, 12.447], [0.433, 5.368, 11.674], [9.98, 6.447, 5.157], [7.746, 2.802, 12.985], [4.756, 4.007, 8.307], [7.289, 0.424, 11.92], [0.583, 4.335, 8.647], [7.489, 9.408, 9.801], [3.094, 7.65, 13.754], [0.914, 9.46, 8.897], [7.845, 2.907, 6.42], [0.424, 6.954, 12.117], [2.162, 10.29, 9.464], [8.814, 4.104, 5.899], [8.344, 1.584, 5.584], [6.611, 7.559, 8.216], [1.002, 4.284, 5.503], [5.262, 9.753, 6.575], [1.362, 9.98, 6.383], [8.335, 0.04, 6.107], [10.143, 5.045, 5.998], [6.597, 1.675, 12.678], [5.351, 8.254, 5.952], [2.578, 4.615, 13.738], [10.111, 2.196, 11.885], [2.798, 0.661, 8.211], [0.638, 5.117, 10.077], [8.328, 10.375, 10.808], [3.977, 10.154, 17.136], [9.176, 7.733, 5.796], [5.084, 4.227, 6.737], [10.095, 8.07, 7.092], [2.203, 3.553, 6.329], [0.196, 9.522, 7.448], [6.27, 3.27, 6.169], [4.989, 9.603, 8.162], [4.543, 3.625, 11.703], [9.394, 0.018, 7.362], [8.872, 0.986, 9.793], [4.286, 4.802, 9.689], [2.123, 1.965, 6.024], [3.827, 7.754, 10.614], [5.867, 1.214, 14.032], [3.66, 6.35, 9.708], [6.756, 10.362, 6.446], [8.835, 9.25, 5.178], [1.798, 8.63, 13.965], [9.78, 10.043, 11.6], [10.26, 2.956, 8.819], [2.582, 0.539, 6.611], [6.294, 7.138, 6.669], [3.018, 9.077, 10.12], [7.734, 7.048, 5.988], [5.422, 4.796, 10.91], [8.24, 3.402, 10.493], [8.913, 3.29, 11.97], [4.166, 8.162, 14.843], [9.544, 4.743, 12.265], [1.516, 0.796, 10.55], [10.331, 5.324, 7.6], [3.389, 3.672, 10.516], [3.529, 7.544, 12.185], [8.808, 2.491, 9.296], [3.972, 3.952, 13.184], [3.7, 4.014, 5.921], [6.119, 8.78, 9.158], [8.908, 2.463, 20.923], [1.841, 7.284, 23.315], [5.339, 0.601, 24.843], [0.091, 0.914, 23.016], [5.338, 3.408, 24.781], [10.179, 5.012, 19.592], [8.842, 2.034, 23.31], [5.065, 0.314, 18.913], [2.014, 1.668, 16.667], [1.839, 0.601, 24.838], [3.548, 3.195, 20.565], [3.62, 1.802, 19.102], [5.343, 8.661, 24.789], [5.342, 7.285, 23.319], [5.222, 4.451, 20.068], [0.217, 10.381, 19.572], [3.592, 9.95, 24.414], [1.786, 7.78, 21.152], [0.093, 9.952, 24.412], [9.173, 1.006, 17.582], [3.591, 0.916, 23.023], [8.842, 5.849, 24.84], [5.336, 5.848, 24.842], [7.095, 8.693, 22.838], [1.783, 0.668, 18.423], [0.091, 6.168, 23.021], [8.78, 0.792, 19.536], [5.438, 7.357, 21.163], [1.84, 5.848, 24.836], [3.591, 6.168, 23.02], [1.837, 3.408, 24.775], [7.09, 6.169, 23.027], [7.276, 7.172, 19.336], [3.584, 3.438, 22.825], [0.088, 4.697, 24.405], [2.998, 9.91, 19.506], [0.091, 8.688, 22.834], [7.664, 0.51, 15.377], [0.376, 3.373, 20.651], [3.587, 4.698, 24.407], [5.34, 2.034, 23.314], [7.664, 4.437, 19.03], [0.674, 2.426, 18.881], [7.092, 9.951, 24.418], [5.237, 2.264, 21.275], [1.84, 2.033, 23.307], [7.123, 8.729, 20.722], [1.844, 8.659, 24.784], [8.84, 3.41, 24.779], [0.086, 3.439, 22.822], [1.706, 6.003, 19.013], [5.475, 6.274, 19.282], [10.44, 8.677, 20.711], [6.856, 1.651, 19.407], [7.089, 3.442, 22.828], [7.091, 0.919, 23.029], [8.843, 8.66, 24.792], [9.433, 3.668, 16.977], [3.543, 6.837, 19.446], [7.089, 4.699, 24.412], [6.871, 3.222, 20.582], [3.719, 8.534, 20.692], [5.376, 9.959, 20.77], [8.846, 0.602, 24.84], [7.197, 8.159, 17.539], [1.882, 2.142, 21.227], [1.92, 3.852, 14.987], [5.588, 6.626, 17.277], [0.398, 5.654, 17.322], [3.6, 8.692, 22.833], [10.311, 6.937, 14.979], [8.842, 7.287, 23.32], [3.693, 0.473, 14.831], [5.415, 2.271, 11.75], [8.525, 7.913, 13.165], [5.236, 8.641, 18.637], [2.791, 6.133, 14.228], [0.273, 7.811, 16.894], [5.345, 0.349, 15.617], [8.426, 6.441, 17.11], [2.264, 7.399, 17.22], [0.968, 9.832, 16.822], [8.954, 8.924, 16.715], [1.335, 0.683, 13.066], [0.2, 7.632, 18.942], [8.715, 10.03, 21.072], [2.518, 4.448, 18.02], [9.259, 0.235, 15.963], [2.016, 4.657, 20.602], [9.089, 5.032, 18.019], [10.386, 1.465, 15.253], [1.666, 0.251, 14.936], [1.251, 3.526, 16.816], [10.135, 9.618, 14.511], [10.181, 7.982, 13.55], [7.499, 9.738, 18.858], [4.105, 8.078, 16.861], [6.083, 9.203, 16.122], [8.87, 7.532, 21.243], [5.659, 1.44, 16.95]]}, "structure_after_r2SCAN": {"cell_angstrom": [10.5, 10.5, 30.0], "elements": "O O O O O Si O Si O O O O Si O Si O Si O Si O O O O Si O Si Si Si O Si O O O Si O Si Si O Si Si O O Si O O Si O Si O O O O O O O Si Si O O O O Si O O O O O O Si O O Si O Hf O O O O Hf Hf O O Hf O O Hf O O Hf O Hf O O O O O Hf O Hf O O O O O O O Hf O O O Hf Hf Hf O O Hf O Hf Hf O O O Hf Hf Hf O O O O O O Hf Hf Hf O O Hf O O O O O O Hf O O O O O Zr W O O O O O O O O W O W O Zr Zr O W O Zr O O O", "tags": "0001011101010110011000000001011011100000001011011100110001011111101111011222212112112211212122221211222212212112211212122211112221121112111112121111111111111111111111111111", "positions_angstrom": [[1.98, 3.914, 7.917], [7.871, 2.614, 8.035], [5.545, 5.747, 6.539], [5.344, 8.184, 10.437], [4.013, 0.08, 5.959], [0.451, 0.741, 11.749], [1.587, 4.398, 12.386], [0.458, 5.251, 11.652], [9.98, 6.447, 5.157], [7.767, 2.755, 13.034], [4.756, 4.007, 8.307], [7.364, 0.394, 11.922], [0.583, 4.335, 8.647], [7.478, 9.392, 9.8], [3.09, 7.4, 13.698], [0.914, 9.46, 8.897], [7.845, 2.907, 6.42], [0.536, 6.842, 12.035], [2.174, 10.271, 9.463], [8.814, 4.104, 5.899], [8.344, 1.584, 5.584], [6.611, 7.559, 8.216], [1.002, 4.284, 5.503], [5.262, 9.753, 6.575], [1.362, 9.98, 6.383], [8.335, 0.04, 6.107], [10.143, 5.045, 5.998], [6.644, 1.608, 12.705], [5.351, 8.254, 5.952], [2.54, 4.393, 13.682], [10.112, 2.124, 11.919], [2.798, 0.661, 8.211], [0.665, 5.095, 10.061], [8.36, 10.346, 10.775], [4.068, 9.729, 17.082], [9.176, 7.733, 5.796], [5.084, 4.227, 6.737], [10.095, 8.07, 7.092], [2.203, 3.553, 6.329], [0.196, 9.522, 7.448], [6.27, 3.27, 6.169], [4.989, 9.603, 8.162], [4.594, 3.566, 11.687], [9.394, 0.018, 7.362], [8.892, 0.957, 9.759], [4.296, 4.764, 9.692], [2.123, 1.965, 6.024], [3.817, 7.691, 10.586], [5.948, 1.051, 14.042], [3.666, 6.3, 9.662], [6.756, 10.362, 6.446], [8.835, 9.25, 5.178], [1.841, 8.432, 13.916], [9.819, 9.987, 11.534], [10.26, 2.956, 8.819], [2.582, 0.539, 6.611], [6.294, 7.138, 6.669], [2.996, 9.03, 10.135], [7.734, 7.048, 5.988], [5.441, 4.762, 10.905], [8.234, 3.327, 10.52], [8.918, 3.225, 11.99], [4.217, 7.786, 14.777], [9.548, 4.688, 12.25], [1.537, 0.792, 10.54], [10.331, 5.324, 7.6], [3.434, 3.602, 10.506], [3.534, 7.355, 12.137], [8.814, 2.469, 9.289], [3.996, 3.868, 13.159], [3.7, 4.014, 5.921], [6.108, 8.771, 9.158], [9.043, 1.948, 20.762], [1.99, 6.676, 23.147], [5.488, -0.007, 24.675], [0.24, 0.306, 22.848], [5.487, 2.8, 24.613], [10.303, 4.525, 19.45], [8.991, 1.426, 23.142], [5.208, -0.166, 18.851], [2.235, 1.258, 16.559], [1.988, -0.007, 24.67], [3.688, 2.677, 20.446], [3.746, 1.288, 18.998], [5.491, 8.053, 24.621], [5.491, 6.677, 23.151], [5.322, 3.916, 19.909], [0.345, 9.897, 19.463], [3.741, 9.342, 24.246], [1.926, 7.173, 20.947], [0.242, 9.344, 24.244], [9.27, 0.614, 17.555], [3.739, 0.308, 22.855], [8.99, 5.241, 24.672], [5.485, 5.24, 24.674], [7.244, 8.085, 22.67], [1.95, 0.176, 18.29], [0.24, 5.56, 22.853], [8.899, 0.263, 19.466], [5.596, 6.764, 20.978], [1.988, 5.24, 24.668], [3.739, 5.56, 22.852], [1.986, 2.8, 24.607], [7.239, 5.561, 22.859], [7.42, 6.718, 19.136], [3.733, 2.83, 22.657], [0.237, 4.089, 24.237], [3.094, 9.389, 19.425], [0.239, 8.08, 22.666], [7.759, 0.244, 15.354], [0.53, 2.862, 20.485], [3.736, 4.09, 24.239], [5.488, 1.426, 23.146], [7.716, 4.089, 18.932], [0.844, 1.946, 18.716], [7.241, 9.343, 24.251], [5.385, 1.719, 21.114], [1.988, 1.425, 23.139], [7.255, 8.18, 20.576], [1.993, 8.051, 24.616], [8.988, 2.802, 24.611], [0.235, 2.831, 22.654], [1.84, 5.525, 18.845], [5.666, 5.723, 19.084], [10.575, 8.148, 20.563], [6.983, 1.169, 19.269], [7.238, 2.834, 22.66], [7.24, 0.311, 22.861], [8.991, 8.052, 24.624], [9.454, 3.256, 16.924], [3.723, 6.291, 19.22], [7.238, 4.091, 24.244], [6.992, 2.726, 20.428], [3.866, 7.967, 20.503], [5.509, 9.408, 20.674], [8.994, -0.006, 24.672], [7.303, 7.752, 17.365], [2.007, 1.603, 21.068], [1.931, 3.517, 14.877], [5.723, 6.231, 17.1], [0.473, 5.23, 17.165], [3.748, 8.084, 22.665], [10.273, 6.739, 14.81], [8.991, 6.679, 23.152], [3.809, 0.037, 14.723], [5.473, 2.219, 11.774], [8.554, 7.729, 12.945], [5.338, 8.171, 18.536], [2.631, 5.922, 14.175], [0.337, 7.381, 16.773], [5.439, 0.026, 15.536], [8.573, 6.072, 16.949], [2.324, 7.007, 17.122], [1.037, 9.45, 16.68], [9.053, 8.59, 16.584], [1.367, 0.564, 13.043], [0.244, 7.158, 18.794], [8.852, 9.461, 20.965], [2.577, 3.992, 17.835], [9.36, -0.073, 15.91], [2.156, 4.133, 20.432], [9.177, 4.658, 17.92], [10.516, 1.216, 15.329], [1.772, -0.05, 14.848], [1.281, 3.024, 16.678], [10.146, 9.455, 14.346], [10.183, 7.827, 13.416], [7.579, 9.276, 18.75], [4.183, 7.656, 16.778], [6.185, 8.872, 15.996], [9.02, 6.961, 21.081], [5.672, 1.101, 16.885]]}, "run_times": ["melt and quench of 2 cells with the learned potential PET-MAD, 64 runs (172 atoms): 2,809 to 6,011 s each on 4 vCPUs (AMD EPYC, Intel Xeon).", "r²SCAN relaxation, 128 runs (172 atoms): 131 to 934 s each on 16 vCPUs (AMD EPYC, Intel Xeon).", "HSE06 single point, 4 runs (172 atoms): 763 to 1,164 s each on 16 vCPUs (Intel Xeon)."]}